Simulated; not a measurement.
{"formula": "LaCuO2", "space_group": "R-3m", "property": "point defect", "of": {"defect": "interstitial Cu"}, "method": {"name": "HSE06 supercell at one k-point, with the atoms held where r²SCAN left them after a search in PBEsol, and corrected for its size", "program": "VASP 6.6.1, with our DFT code for the band gap and the permittivities, and pydefect 0.10.1 for the correction", "known_error": "This sort of defect wasn't checked systematically, but donors' levels deeper than 0.1 eV were 0.3 eV from measured ones on average, and anion vacancies' 0.5 eV."}, "notes": ["Charges from +3 to −3 were calculated, in a supercell of 48 atoms whose images lie 9.8 Å apart. There, at one mean-value k-point, away from Γ, VASP relaxed 14 defect structures with PBEsol, and then, with r²SCAN, the best at each charge that the defect held. A relaxation stops, often at its first step in the second functional, once it is predicted to gain under 4 meV more in the first or 8 meV in the second, and that gain is counted. One that runs out of steps may have up to 50 meV left. The size correction (after Kumagai and Oba) uses a static permittivity of 8.3 to 14.2 by axis.", "The study in r²SCAN has these doubts. A charge more negative than −1 would be unusual for this defect, and isn't counted. Its last electrons may be trapped on the host's atoms beside it. Whether a charge more negative than −1 is stable isn't known, since that turns on an energy that this method can't give. The hybrid ran only on its structures, so a level beside a charge of −3 isn't settled here either.", "Each charge's spin was chosen in PBEsol, at a k-point that splits degenerate levels, so a higher one may be the true one. Only its likeliest places were calculated, so a lower one may have been missed. Only the nearest neighbours are listed, so longer bonds may be left out.", "The remaining notes are on the crystal's structure and ground state.", "r²SCAN binds monovalent Cu in oxides too weakly against divalent Cu and the metal, by about 0.1 eV for each Cu atom in our test against measurement. So it makes Cu₂O unstable against CuO and Cu, though the real one is stable.", "r²SCAN puts Cu's and Ag's filled d levels too high, so such a compound's gap is typically 0.8 to 1.5 eV too narrow, and can close."], "caution": "Some of these results are doubtful; see the notes after them.", "values": {"host_band_gap_eV": 3.87, "stable_charges": [1, 0, -1], "further_charges_may_be_stable": true, "transition_levels": [{"charges": "+1/0", "above_valence_band_eV": 2.72, "below_conduction_band_eV": 1.14}, {"charges": "0/-1", "above_valence_band_eV": 2.87, "below_conduction_band_eV": 1.0}]}, "structure": {"cell": {"a": 3.853, "c": 16.889}, "sites": [["La", "3a", 0, 0, 0], ["Cu", "3b", 0, 0, 0.5], ["O", "6c", 0, 0, 0.3937]], "relaxed_in": "r²SCAN", "starting_structure": "a measured one from the Crystallography Open Database"}, "ground_state": {"method": "r²SCAN", "program": "our DFT code", "energy_above_hull_meV_per_atom": 19, "magnetic_order": "none"}, "notes_on_the_results": {"notes": ["VASP then ran HSE06 on five of the defect's structures and on the perfect cell, with the atoms held. Those are the states that were stable in r²SCAN or might become so, and the hybrid hasn't tested any other charge. The valence-band top is the perfect cell's highest level, moved by r²SCAN's step from its k-point to the true top, and the gap of 3.9 eV is HSE06's by our DFT code.", "As the Fermi level rises through the gap, the defect's charge seems to go from +1 to 0, then −1, then −3. (+1/0) lies 2.72 eV above the valence-band top and 1.14 eV below the conduction-band bottom. (0/−1) lies 2.87 eV above the valence-band top and 1.00 eV below the conduction-band bottom. (−1/−3) isn't settled, and came out 3.76 eV above the valence-band top and 0.11 eV below the conduction-band bottom. It takes more than one electron at once (negative U), and there the charge −2 lies 0.30 eV higher.", "Counting from the valence-band top, the study from r²SCAN's energies, in the same gap, has (+1/0) at 2.70 eV; (0/−1) at 2.81 eV; (−1/−3) at 3.69 eV. Not all of that study's levels are settled.", "At a charge of +1, it has 3 O at 2.14 to 2.20 Å and 3 Cu at 2.43 Å. At a charge of 0, with one unpaired electron and 64% of the atoms' spin on four Cu, it has 3 Cu at 2.36 Å, 3 O at 2.61 to 2.69 Å and 4 La at 3.11 to 3.29 Å. At a charge of −1, it has 3 Cu at 2.39 Å, 3 O at 2.80 to 2.89 Å and 4 La at 2.95 to 3.28 Å. At a charge of −3, it has 3 Cu at 2.31 to 2.35 Å, 1 O at 2.38 Å and 3 La at 3.03 to 3.08 Å, and 3 Cu atoms have moved 0.8 Å off their sites.", "Where Cu has a partly filled d or f shell, its levels are less sure, since its structures and spins are r²SCAN's, and a hybrid too can misplace such a shell. Much of the conduction-band bottom lies on La, whose 4f levels r²SCAN misplaces, so the defect's levels are less sure than usual. That near the conduction-band bottom, and at so high a charge, (−1/−3) may not lie in the gap at all, given the error of the correction for the cell's size.", "The charge 0 is stable by only 0.07 eV, which is within this method's error, so it may not be stable at all. HSE06 often makes so wide a gap too narrow, by a few tenths of an eV or, in the widest, by over 2 eV, so levels may lie further from one edge or both than is given, and one just inside the true gap may be missed."]}, "run_times": {"this_property": ["Our DFT code, r²SCAN single point (4 atoms, 196 k-points): 6 s on 4 vCPUs (AMD EPYC).", "Our DFT code, HSE06 single point with band energies (4 atoms, 196 k-points, bands at 1 k-point): 17 s on 16 vCPUs (AMD EPYC).", "Our DFT code, r²SCAN single point with band energies (4 atoms, 256 k-points, bands at 4 k-points): 6 s on 4 vCPUs (AMD EPYC).", "Our DFT code, r²SCAN DFPT Γ-point phonons, permittivity and Born charges with their ground state (4 atoms, 196 k-points, further k-points of its own for the field's response): 22 s on 4 vCPUs (AMD EPYC).", "pydefect, finite-size charge corrections, 20 runs: 2 to 3 s each on 4 vCPUs (AMD EPYC), summing to 50 s.", "Its runs, timed or not, include those on the perfect crystal, and the semilocal search for the defect's structures."]}}